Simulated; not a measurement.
{"formula": "C12H6Br2Cu2FeN8", "space_group": "C2/c", "property": "refractive index and optical absorption", "method": {"name": "r²SCAN+rVV10 by independent particles, moved to HSE06's gap, without excitons, local fields, phonons or spin–orbit coupling", "program": "dft"}, "notes": ["The onsets share the error of HSE06's gap. In our tests on eight compounds of Cr, Fe, Co or Ni without moments, HSE06's gap was always wider than the measured one, by 0.5 to 2.3 eV, about as much as it lay above plain r²SCAN's.", "Coordinates of k are in the reciprocal axes of the conventional cell.", "The remaining notes are on the crystal's structure and ground state.", "r²SCAN+rVV10 puts Cu's and Ag's filled d levels too high, so such a compound's gap is typically 0.6 to 1.1 eV too narrow, and can close."], "caution": "Some of these results are doubtful; see the notes after them.", "structure": {"cell": {"a": 13.172, "b": 9.22, "c": 12.991, "beta": 92.11}, "sites": [["Cu", "8f", 0.0665, 0.1192, 0.6882], ["Fe", "4c", 0.25, 0.25, 0], ["C", "8f", 0.0804, 0.1621, 0.8453], ["C", "8f", 0.1218, 0.3389, 0.5273], ["C", "8f", 0.1393, 0.0403, 0.1397], ["C", "8f", 0.1455, 0.4225, 0.6903], ["C", "8f", 0.1521, 0.4717, 0.489], ["C", "8f", 0.1765, 0.4451, 0.1539], ["N", "8f", 0.119, 0.3116, 0.6277], ["N", "8f", 0.1419, 0.2079, 0.9041], ["N", "8f", 0.1845, 0.1291, 0.0967], ["N", "8f", 0.1821, 0.4209, 0.0521], ["H", "8f", 0.1439, 0.4003, 0.7719], ["H", "8f", 0.1561, 0.4898, 0.4073], ["H", "8f", 0.1994, 0.3578, 0.2052], ["Br", "8f", 0.087, 0.1917, 0.4321]], "relaxed_in": "r²SCAN+rVV10", "starting_structure": "a measured one from the Crystallography Open Database"}, "values": {"refractive_index_at_long_wavelengths": 2.02, "electronic_permittivity": 4.08, "refractive_index_at_589_nm": 2.19, "refractive_index_at_589_nm_by_polarisation": {"nearly perpendicular to the bc plane": 1.98, "at 4° from c": 2.17, "along b": 2.4}, "birefringence_at_long_wavelengths": 0.28, "birefringence_at_589_nm": 0.419, "abbe_number": null, "onset_of_direct_absorption_at_1_per_μm_eV": 2.49, "onset_above_band_gap_eV": 0.18, "onset_of_direct_absorption_at_10_per_μm_eV": 2.81, "direct_absorption_at_589_nm_per_μm": 0, "efficiency_of_an_ideal_solar_cell_0.5_μm_thick_by_direct_absorption_percent": 11.7}, "ground_state": {"method": "r²SCAN+rVV10", "program": "dft", "energy_above_hull_meV_per_atom": 336, "magnetic_order": "none"}, "notes_on_the_results": {"notes": ["The shift to HSE06's gap, of 1.18 eV, is probably set by d or f levels. It would then be false for the other transitions, and this spectrum far from the real one.", "Every transition is moved up by 1.18 eV, which makes the least direct gap 2.41 eV, as in HSE06. The band gap in HSE06 is 2.32 eV, and without phonons nothing is absorbed between the two.", "The transition across r²SCAN+rVV10's least direct gap, at a point near k = (0.6, 0, 0.07), is forbidden or nearly so: its Kane energy 2|p|²/m is under 0.01 eV. The first transition at that point whose mean Kane energy is 1 eV or more lies 2.22 eV higher.", "Some polarisation reaches 1 per μm at 2.46 eV, and at 2.56 eV all of them do, a spread of 0.10 eV. The first polarisation lies at 37° from a and the last at 38° from c, 89° apart.", "Up to 9 eV, the mean ε₂, smoothed by 0.1 eV, has peaks of 4.5 at 2.9 eV, 4.3 at 5.0 eV, 5.8 at 6.1 eV and 3.3 at 7.6 eV.", "The mean index rises by 0.3048 from 656 to 486 nm, for an Abbe number of 3.9, which doesn't count, since the crystal absorbs at or near those wavelengths.", "Sunlight (AM1.5G) offers 8.7 mA/cm² above the band gap of 2.32 eV, of which a film 500 nm thick on a mirror, with no reflection at its front, absorbs 6.4 by direct transitions. With only the radiative loss of a perfect absorber with that gap, a film's efficiency would be 11.7%.", "If this gap lies between the filled and the empty d levels of Fe, HSE06 may overstate it, since in pyrite it sets such levels over 1 eV farther apart than GW does (Zhang and Jiang, 2021, Front. Chem. 9, 747972). The onsets would then be too high, and the index too low.", "The remaining notes are on the crystal's structure and ground state.", "Its volume ends 6% smaller than in the measured structure from which it began."], "on_the_method": {"known_error": "In our test on pyrite, in which so large a shift was set by d levels, this method put the edge of absorption over 1 eV too high."}}, "run_times": {"this_property": ["HSE06 single point with band energies (62 atoms, 18 k-points, bands at 6 k-points): 57 s on 32 vCPUs (AMD EPYC).", "r²SCAN+rVV10 single point with independent-particle optics (62 atoms, 30 k-points, 346 bands, k·p interpolation between the k-points): 76 s on 16 vCPUs (AMD EPYC).", "r²SCAN+rVV10 single point with independent-particle optics (62 atoms, 30 k-points, 1 k-point for the optics, 87 empty bands): 51 s on 16 vCPUs (AMD EPYC).", "Together these used 64 vCPU-minutes."]}}